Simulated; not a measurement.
{"film": "amorphous In–Ga–Zn oxide (In:Ga:Zn = 1:4:1)", "defect": "one H in an oxygen vacancy", "method": "Plane-wave PAW DFT in VASP 6.6.1, with the potentials In_d, Ga_d_GW, Zn, O and H, at 450 eV, in a periodic amorphous cell of about 72 metal atoms, made self-consistent at the one k-point (¼, ¼, ¼). Each run begins with a rough one in PBEsol, which in a charged cell gives a BRMIX warning, as it starts from neutral atoms. Every run is a single point at a structure that r²SCAN relaxed in our DFT code, in a cell that a learned potential had quenched. A defect's structure is a minimum from a search about one site. It needn't be the lowest there, nor its charge the stable one. The cell has one defect for about 100 O, and a uniform background cancels any charge. Its O are matched to the perfect film's by the least movement, which also names any vacant site, and a distance from the defect is from the nearest of that site and its H. r²SCAN and LAK are meta-GGAs, and HSE06 is a screened hybrid. A quadrupole coupling, as NMR sees it, is C_Q = eQV_zz/h, where V_zz is the largest principal value in size of the electric field gradient at the nucleus, with the atoms at rest and no spin. η is that tensor's asymmetry, from 0 to 1, and near 1 the sign of C_Q means little. Q is 2.85783 for ²H, −25.58 for ¹⁷O, 772 for ¹¹⁵In, 107 for ⁷¹Ga and 122 for ⁶⁷Zn, in mb (Pyykkö, Mol. Phys. 116, 1328, 2018), the last good to 8%. The cores are frozen, so their polarisation is left out. The atoms described are any H, any hydroxyl's O, the nearest metal to any H on metal and, where electrons are trapped, the nearby metal or pair of metals whose spheres gain most s electrons in r²SCAN. Beside an H, those must also match the metals that hold the electrons in our DFT code. If that leaves no O or no metal, the most changed one is added, which is that within 4 Å whose 1s level the defect moves most, up or down. In, Ga and Zn count as bonded to O within 2.65, 2.35 and 2.5 Å, and to H within 2.45, 2.2 and 2.25, and H to O within 1.3.", "film's_making": "The film is modelled by 8 cubic, periodic and stoichiometric cells of 174 atoms, with no surface and no hydrogen of their own. A learned potential cooled each from a melt, at 10 K/ps from 1,900 to 700 K, at no pressure. r²SCAN relaxed the cells to zero pressure, though a cube keeps a shear stress of about 1 GPa, and aged them: it put a vacancy (neutral, and +2) or a proton at each O, or a hydride beside each metal atom, relaxed, undid that and relaxed again, and kept any form that was over 0.04 eV lower with no O–O or metal–metal bond. A wider search can still find lower ones. A sputtered or ALD film isn't made so, and its structure may differ.", "known_errors": "Against PySCF's r²SCAN with all electrons in 11 small molecules, the gradients at In, Ga and Zn were on average 10 to 12% too small with the usual potentials, and 2 to 4% with semicore ones, which free the next s and p shells. With either they were about 4% too small at O, and 3% too large at H. In four cells of amorphous InGaZnO₄, semicore potentials raised In's by 10%, Ga's by 9% and Zn's by 4%. No value here is corrected for that. In five defects' cells with the usual potentials, a cutoff of 600 eV or four k-points moved an element's in r²SCAN by under 1% on average. No larger cell was tried, and no second code has repeated a film.", "lab_check": "Against seven measured couplings of Zn, Ga and O in crystalline oxides and hydroxides, r²SCAN's median miss was 20%, which misses our bar of 15%, LAK's 20% and HSE06's 18%. r²SCAN's were 20 to 26% too small at three Ga, 43% at the one Zn, and up to 17% too large at three O. With semicore potentials, which we tried afterwards, its median miss was 18%. We found none at In or H, or in a film.", "series": "Quadrupole couplings: single H atoms in oxygen vacancies in amorphous In–Ga–Zn oxide (In:Ga:Zn = 1:4:1)", "cell": {"name": "cell 1, site 158", "atoms_with_no_defect": "In12 Ga48 Zn12 O102", "side_Å": 12.91, "film's_density_g/cm³": 5.53}, "charge": "+1", "hydrogen_is": "H on metal", "metals_about_the_vacant_site_in_the_perfect_film": "InGa2", "atoms_within_4_Å_of_the_defect_or_described_below,_by_their_numbers_in_this_cell,_xyz_in_Å": "the vacant site: 0.17 -0.02 0.48; H 173: 0.00 0.00 0.00; Ga 55: -1.48 -0.34 -0.41; In 1: -0.49 -0.19 2.88; O 115: -1.90 -1.05 1.60; O 141: 2.00 0.34 -1.88; O 82: -0.33 2.76 0.75; O 145: 1.11 1.13 2.91; Ga 25: 2.93 0.06 -0.26; Ga 45: 1.28 2.40 1.57; O 113: -1.85 0.46 -2.16; O 132: -2.81 0.95 0.22; O 110: -1.92 -2.11 -0.89; O 85: 2.55 1.85 0.30; O 172: 0.96 -2.70 -1.27; O 146: 3.17 -0.30 1.50; O 83: 0.85 -1.75 3.18; Ga 16: 1.78 -1.48 -2.40; Ga 53: -2.07 2.35 1.22; O 159: 0.03 -1.33 -3.21; O 134: -1.94 1.40 2.86; Ga 51: 2.55 -1.71 2.47; Ga 49: -0.86 -2.78 -2.30; Ga 19: -0.87 0.20 -3.66; O 162: 3.41 -1.66 -1.03; Ga 36: -3.58 -0.07 1.81", "nuclei": [{"nucleus": "²H of atom 173", "is": "an H on metal", "neighbours_(and_how_many_O_each_metal_has)": "Ga at 1.58 Å (4 O); nearest O at 2.69 and 2.77 Å", "C_Q_MHz": {"r²SCAN": 0.073, "LAK": 0.076, "HSE06": 0.074}, "η": {"r²SCAN": 0.07, "LAK": 0.07, "HSE06": 0.07}}, {"nucleus": "¹⁷O of atom 162", "is": "the most changed O within 4 Å", "neighbours_(and_how_many_O_each_metal_has)": "Ga at 1.87 Å (4 O), Ga at 1.95 Å (4 O), Ga at 2.14 Å (5 O), Ga at 2.30 Å (6 O)", "from_the_defect_Å": 3.93, "in_the_perfect_film": "Ga at 1.81 Å (4 O), Ga at 1.94 Å (6 O), Ga at 1.98 Å (5 O)", "moved_from_there_Å": 0.35, "in_the_perfect_film_in_r²SCAN": {"C_Q_MHz": 4.16, "η": 0.93}, "C_Q_MHz": {"r²SCAN": 4.24, "LAK": 4.07, "HSE06": 4.33}, "η": {"r²SCAN": 0.78, "LAK": 0.79, "HSE06": 0.79}}, {"nucleus": "⁷¹Ga of atom 55", "is": "the nearest metal to an H on metal", "neighbours": "O at 1.88, 1.95, 1.96 and 2.17 Å; H at 1.58 Å; nearest metal Ga at 3.06 Å", "from_the_defect_Å": 1.58, "in_the_perfect_film": "O at 1.87, 1.87, 1.95, 1.95 and 2.15 Å; nearest metal Ga at 3.06 Å", "moved_from_there_Å": 0.06, "in_the_perfect_film_in_r²SCAN": {"C_Q_MHz": 14.7, "η": 0.66}, "C_Q_MHz": {"r²SCAN": -20.4, "LAK": -20.3, "HSE06": -21.0}, "η": {"r²SCAN": 0.87, "LAK": 0.89, "HSE06": 0.88}}], "other_atoms_within_4_Å": {"columns": "the atom (and its neighbours), its distance from the defect in Å, C_Q in MHz in the perfect film in r²SCAN, the same here in r²SCAN, LAK and HSE06, and η here in r²SCAN", "rows": ["In 1 (5 O, was 6 O) 2.50 213 274 271 285 0.27", "O 115 (In2Ga2) 2.56 2.33 -2.85 2.61 -3.03 0.93", "O 141 (Ga3) 2.77 5.79 5.47 5.13 5.65 0.79", "O 82 (Ga2Zn) 2.83 4.84 4.88 -4.59 5.05 0.99", "O 145 (InGa2) 2.85 3.87 4.46 4.24 4.60 0.35", "Ga 25 (4 O) 2.86 19.5 56.1 56.4 57.8 0.27", "Ga 45 (4 O) 2.88 -15.0 -11.4 -11.5 -12.0 0.64", "O 113 (InGa2) 2.88 5.30 5.16 4.65 5.47 0.30", "O 132 (InGa3) 2.97 -2.14 2.15 2.04 2.20 0.91", "O 110 (InGa2) 2.99 5.88 5.94 5.47 6.18 0.23", "O 85 (Ga3, was Ga3Zn) 3.04 3.20 4.78 4.45 4.98 0.60", "O 172 (Ga3) 3.14 4.50 4.93 4.61 5.13 0.43", "O 146 (Ga2Zn) 3.18 5.69 5.99 5.64 6.15 0.20", "O 83 (InGa2) 3.28 4.90 5.18 4.84 5.38 0.51", "Ga 16 (5 O) 3.34 -19.1 -22.9 -23.1 -23.9 0.24", "Ga 53 (4 O) 3.34 16.4 16.0 16.0 16.4 0.76", "O 159 (Ga3) 3.47 4.90 4.97 4.64 5.16 0.51", "O 134 (InGa2) 3.48 3.84 3.80 3.63 3.92 0.58", "Ga 51 (4 O) 3.53 18.4 21.2 21.2 21.8 0.15", "Ga 49 (5 O) 3.71 -13.9 13.6 13.8 14.0 0.92", "Ga 19 (4 O) 3.77 14.3 -16.1 -16.1 -16.7 0.94", "Ga 36 (5 O) 3.97 -12.7 -10.6 -10.8 -11.1 0.74"]}, "run_times": ["r²SCAN ground state, with core levels and field gradients, in VASP, 2 runs (174 atoms): 453 to 761 s each on 16 vCPUs (AMD EPYC, Intel Xeon).", "LAK ground state, with core levels and field gradients, in VASP (174 atoms): 808 s on 16 vCPUs (AMD EPYC).", "HSE06 ground state, with core levels and field gradients, in VASP (174 atoms): 4,725 s on 16 vCPUs (AMD EPYC)."]}